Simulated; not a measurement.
{"formula": "NbRu", "space_group": "P4/mmm", "property": "magnetic ground state among collinear orders", "method": {"name": "r²SCAN", "program": "dft", "known_error": "On metals with no moment on V to Ni or in an f shell in our tests, it told rightly whether a magnet has a net moment or is an antiferromagnet in 4 of 7, gave moments to 7 of 18 that have no magnetic order, and made weak magnets' moments several times too large."}, "notes": ["The moments are spins alone, and a site's is that within a sphere whose radius is about 0.4 of its atom's shortest bond.", "The polarisation is averaged over about 0.1 eV."], "caution": "Some of these results are doubtful; see the notes after them.", "values": {"magnetic_order": "ferromagnetic", "kind_of_order_is_decided_in_this_method": true, "net_moment_μB_per_formula_unit": 0.42, "magnetisation_T": 0.15, "site_moments_μB": {"Nb": 0.06, "Ru": 0.37}, "spin_polarisation_at_fermi_level_percent": 34, "list_of_orders": [{"order": "parallel spins", "energy_meV_per_magnetic_atom": 0}, {"order": "spins opposed in 1/6 of the Ru–Ru pairs at 3.16 Å", "energy_meV_per_magnetic_atom": 12.6}, {"order": "spins opposed in 1/3 of the Ru–Ru pairs at 3.16 Å", "energy_meV_per_magnetic_atom": 15.2}, {"order": "no moments", "energy_meV_per_magnetic_atom": 22}]}, "structure": {"cell": {"a": 3.22, "c": 3.05}, "sites": [["Nb", "1a", 0, 0, 0], ["Ru", "1d", 0.5, 0.5, 0.5]], "relaxed_in": "r²SCAN", "starting_structure": "a calculated one from the Materials Project"}, "ground_state": {"method": "r²SCAN", "program": "dft", "energy_above_hull_meV_per_atom": 94}, "notes_on_the_results": {"notes": ["By their coarse meshes of k-points, the list's energies can be several meV off.", "The crystal's relaxation began in space group Pm-3m with 2 atoms in the primitive cell, and didn't keep that symmetry.", "The crystal lies 94 meV per atom above another structure of this formula, one built by analogy with a form of Nb₅VRu₆, in space group Immm.", "DFT often gives a metal weak moments that the real one lacks, so this one's may not be real.", "This is the lowest state found from seven collinear starts. The list's distances and energies, per Ru, are from rougher runs with fewer k-points, on the structure to which parallel spins first relaxed. With the two compared states relaxed and with the full k-points, the best other state lies 4.5 meV per Ru higher. The best other state turns over less often than the simplest orders do, as with two layers up and two down. Against parallel spins, one of the simplest lies at +26 meV per Ru with the full k-points, and any that had only a rougher run may lie lower.", "Parallel spins gain 7.0 meV per Ru by a distortion that changes the crystal's symmetry, to which an opposed order led, and the comparison allows for that.", "The ground state leaves out spin–orbit coupling, which is strong on Ru, and can change or remove the moments, and with them the order and any gap."]}}